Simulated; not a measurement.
{"formula": "CuSO4", "space_group": "Pban", "property": "magnetic ordering temperature, exchange couplings and magnons", "method": {"name": "r²SCAN+U+rVV10 (U = 3 eV on Cu) fit to collinear orders' energies, with a classical Monte Carlo", "program": "The DFT code and UppASD 6.0.2", "known_error": "Our tests had too few crystals with such spins to give its error."}, "notes": ["The couplings are from the energies of collinear orders, with the relaxed crystal held. 17 runs were made, in cells of up to 24 atoms. The k-meshes have 32 to 64 points.", "The magnons are from linear spin-wave theory without anisotropy.", "Without a U, this fit gave KCuF₃ five times its measured temperature, so with spins on Cu its temperatures may be far too high.", "The Curie–Weiss temperature is much rougher than an ordering temperature, and can have the wrong sign where couplings compete.", "A coupling's neighbours are the number of such pairs that an atom of its first site has, on average.", "With the same couplings, quantum spins S would have mean-field and Curie–Weiss temperatures (S + 1)/S times as large as these classical ones.", "With a U the couplings and magnons may still be too strong. Classical spins order too low, which can hide that in the temperature.", "The remaining notes are on the crystal's structure and ground state.", "In our tests on ten oxides and oxychlorides of divalent Cu, the gap in r²SCAN with a U missed measured ones by 0.4 eV on average, and was from 1.0 too narrow to 0.4 too wide.", "r²SCAN+U+rVV10 can choose the wrong magnetic order, or give one to a crystal that really has none."], "caution": "Some of these results are doubtful; see the notes after them.", "structure": {"origin_choice": 2, "cell": {"a": 4.248, "b": 7.73, "c": 4.182}, "sites": [["Cu", "2a", 0.25, 0.25, 0], ["S", "2c", 0.75, 0.25, 0.5], ["O", "8m", 0.0481, 0.6405, 0.2941]], "relaxed_in": "r²SCAN+U+rVV10 (U = 3 eV on Cu)", "starting_structure": "a calculated one from the Alexandria database"}, "values": {"neel_temperature_K": 21, "mean_field_temperature_K": 39, "curie_weiss_temperature_K": -41, "model_keeps_the_order": true, "magnon_bandwidth_meV": 21, "fastest_magnon_speed_km_per_s": 13, "slowest_magnon_speed_km_per_s": 1.4, "mean_spins_with_what_they_induce_μB": {"Cu": 1.0}, "chief_couplings": [{"pair": "Cu–Cu", "distance_Å": 4.18, "neighbours": 2, "spins": "opposed", "J_meV": -0.02}, {"pair": "Cu–Cu", "distance_Å": 4.25, "neighbours": 2, "spins": "parallel", "J_meV": -0.02}, {"pair": "Cu–Cu", "distance_Å": 4.41, "neighbours": 4, "spins": "opposed", "J_meV": -0.1}, {"pair": "Cu–Cu", "distance_Å": 5.96, "neighbours": 4, "spins": "opposed", "J_meV": -2.48}, {"pair": "Cu–Cu", "distance_Å": 6.08, "neighbours": 4, "spins": "parallel", "J_meV": -0.07}]}, "measured": ["Measured on CuSO4 (Pnma): Curie-Weiss temperature -72 K (magnetic susceptibility).", "Measured on CuSO4 (Pnma): Curie-Weiss temperature -77.5 K.", "Measured on CuSO4 (Pnma): Néel temperature 34.5 K.", "Measured on CuSO4 (Pnma): Néel temperature 36 K (approximate)."], "ground_state": {"method": "r²SCAN+U+rVV10", "program": "dft", "energy_above_hull_meV_per_atom": 89, "magnetic_order": "antiferromagnetic"}, "notes_on_the_results": {"notes": ["They are fitted to E = −Σ J e·e over pairs of unit vectors, so a positive J favours parallel spins. There are 6 couplings, out to 7.7 Å, which take in those of longer bonds. Of the couplings, 1 is too small to tell from none, and taken as none. The fit has no separate term for 2 bonds within that reach, the shortest at 6.08 Å, so their couplings are either missing or taken in by others. The fit misses the energies by 0.00 meV per spin, where those energies span 10 meV per spin.", "All of one atom's couplings add up to: Cu +10.1 meV. In such a sum each counts as positive where it favours this order. In the model, parallel spins lie 10 meV per spin above this order, with the structure held.", "In the model this order is stable against every small turn, so no spiral, canting or other order lies lower.", "In one direction its order has next to no stiffness, since its layers or chains are hardly coupled or since couplings cancel, and a lone layer or chain of such spins never quite orders. So the Monte Carlo's figure is only an estimate: the temperature at which the order spreads across the finite sample that was simulated, or across one of its layers. Whether and where the real crystal orders would depend on its anisotropy and on quantum fluctuations, which are left out.", "The remaining notes are on the crystal's structure and ground state.", "The crystal lies 89 meV per atom above another structure of this formula, a measured one (COD 9009830) in space group Pnma."]}, "run_times": {"this_property": ["r²SCAN+U+rVV10 single point, 11 runs (spin-polarised): from 20 s (12 atoms, 64 k-points) to 42 s (24 atoms, 32 k-points) on 4 vCPUs (Intel Xeon), summing to 6.0 min.", "r²SCAN+U+rVV10 single point, 6 runs (24 atoms, 32 k-points, spin-polarised): 6 to 17 s each on 16 vCPUs (Intel Xeon), summing to 66 s.", "UppASD, classical Heisenberg Monte Carlo temperature scan with the model's ground state and spin waves (4 spins and 32 couplings per cell, supercells of some thousands of spins): 23 s on 16 vCPUs (Intel Xeon).", "Together these used 48 vCPU-minutes."]}}